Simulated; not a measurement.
{"formula": "VAl3", "space_group": "I4/mmm", "property": "core-level shift in X-ray photoemission", "of": {"line": "Al 2p", "reference": "aluminium, in space group 225"}, "method": {"name": "r²SCAN without spin–orbit coupling, with a core electron lifted to the Fermi level on one atom in a supercell of 36 atoms, and the valence electrons relaxed (ΔSCF). Our own script subtracts the reference crystal's result", "program": "VASP 6.6.1", "known_error": "In our tests on 43 lines of metals it missed the measured shifts by 0.3 eV on average, and Pd's and Pt's in intermetallics were about 0.6 too high."}, "notes": ["The sites of Al are numbered as the structure lists them, and a value without a site is the mean over its atoms.", "A positive shift is a higher binding energy than the reference's. The initial-state part is from the level's depth in the ground state, and the screening part is positive where the hole is screened less well than in the reference. Satellites, vibrations and surfaces are left out.", "The level's depth is from the crystal's own cell, and the screening part from two runs of the supercell with the same settings, with the hole and without. There the hole's atom is a species of its own, and the others may have softer PAW files.", "The reference was calculated at its measured structure."], "caution": "The crystal's structure or ground state is in some doubt; see the notes after the results.", "structure": {"cell": {"a": 3.744, "c": 8.24}, "sites": [["V", "2a", 0, 0, 0], ["Al", "2b", 0, 0, 0.5], ["Al", "4d", 0, 0.5, 0.25]], "relaxed_in": "r²SCAN", "starting_structure": "a calculated one from the Materials Project"}, "values": {"binding_energy_from_the_fermi_level_eV": 72.27, "binding_energy_shift_eV": -0.43, "initial_state_part_eV": -0.78, "screening_part_eV": 0.35, "binding_energy_from_the_fermi_level_by_site_eV": {"Al1": 72.42, "Al2": 72.2}, "binding_energy_shift_by_site_eV": {"Al1": -0.28, "Al2": -0.5}, "initial_state_part_by_site_eV": {"Al1": -0.65, "Al2": -0.85}, "screening_part_by_site_eV": {"Al1": 0.37, "Al2": 0.35}, "counted_from": "the Fermi level", "reference_counted_from": "the Fermi level"}, "ground_state": {"method": "r²SCAN", "program": "our DFT code", "energy_above_hull_meV_per_atom": 0, "magnetic_order": "none"}, "notes_on_the_results": {"notes": ["The remaining notes are on the crystal's structure and ground state.", "The ground state's bands, in r²SCAN, touch or overlap only slightly, and that functional can close a real gap."]}, "run_times": {"this_property": ["VASP, r²SCAN ground state with its core levels, 2 runs: 12 s (1 atom, 23×23×23 k-mesh) and 38 s (4 atoms, 3,888 k-points) on 16 vCPUs (AMD EPYC).", "VASP, r²SCAN ΔSCF core-level binding energy from a ground state and a core-hole run, 3 runs: from 77 s (27 atoms, 4×4×4 k-mesh) to 2.4 min (36 atoms, 45 k-points) on 16 vCPUs (AMD EPYC), summing to 5.6 min.", "Together these used 1.7 vCPU-hours.", "Its runs, timed or not, include those on its reference."]}}